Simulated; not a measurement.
{"formula": "CsBiCdTe3", "space_group": "Cmcm", "property": "orbital make-up of the electronic states", "method": {"name": "r²SCAN+rVV10, with Löwdin's projections of the states", "program": "our DFT code", "known_error": "In our tests on 61 crystals, our DFT code and VASP agreed within 0.05 eV on a centre and 1 point on a share nine times in ten, but another choice of orbitals often changes a share by 10 to 60% of itself, and typically moves a centre by 0.1 eV, or by 0.3 for an early metal's d and 0.7 for a metal's p."}, "notes": ["Our DFT code projects the states on free atoms' orbitals, made orthogonal by Löwdin's method, and our own script averages over energy, so counts and shares are approximate.", "A shell's centre is the mean energy of the middle 80% of its filled states, over all its element's atoms, and its marks are the means around their 10% and 90% points. Its count includes its share of the bonds, so a formally empty shell has one too.", "In our tests against measurement (in arXiv:1505.05245 and arXiv:2007.11150), r²SCAN put the d states of Zn and Cd 1.6 to 3.2 eV too high.", "Energies are from the valence-band top, and states are counted down to −17 eV. A shell may have gaps between its marks, so its centre is a mean and needn't be a level. Weight in a distant band can pull a mark far out, and the centre too.", "The shares of the highest filled and the lowest empty state are means over any states that are degenerate with them. Those within 0.3 eV can differ, since a flatter band nearby can outweigh that state.", "The rest of the states lies in shells that aren't named, such as most elements' outer s, or in no orbital, as between the atoms. Most metals' empty p shells aren't projected on, so their neighbours' counts and shares take in part of that weight.", "The empty d shell of Cs isn't projected on, so the other atoms' shares take in part of that weight.", "These states are calculated without spin–orbit coupling, which would split Bi 6p, Cs 5p and Te 5p, and could mix or swap the make-up of the band edges.", "The remaining notes are on the crystal's structure and ground state.", "The ground state's two gaps alone don't show whether spin–orbit coupling has inverted the bands.", "Without spin–orbit coupling, the gap in r²SCAN+rVV10 of a compound of Pb, Bi or Po can be far wider than the real one, as it is in PbTe and Bi₂Te₃.", "With spin–orbit coupling a gap in r²SCAN+rVV10 is usually too narrow, unless the bands are inverted, so it needn't be nearer the real one than the gap without."], "values": {"filled_shells": {"Cs 5p": {"electrons_per_atom": 6.0, "centre_eV": -8.28, "lower_mark_eV": -8.5, "upper_mark_eV": -8.0}, "Bi 6s": {"electrons_per_atom": 2.0, "centre_eV": -10.42, "lower_mark_eV": -12.2, "upper_mark_eV": -4.3}, "Bi 6p": {"electrons_per_atom": 2.5, "centre_eV": null, "lower_mark_eV": null, "upper_mark_eV": -1.6}, "Cd 4d": {"electrons_per_atom": 10.0, "centre_eV": -8.18, "lower_mark_eV": -8.7, "upper_mark_eV": -7.9}, "Te 5s": {"electrons_per_atom": 1.9, "centre_eV": -10.13, "lower_mark_eV": -11.5, "upper_mark_eV": -7.1}, "Te 5p": {"electrons_per_atom": 4.8, "centre_eV": -1.5, "lower_mark_eV": -3.9, "upper_mark_eV": -0.4}}, "shares_within_0.3_eV_of_the_valence_band_top_percent": {"Te 5p": 89, "Bi 6s": 7, "Bi 6p": 1, "the rest": 3}, "shares_within_0.3_eV_of_the_conduction_band_bottom_percent": {"Bi 6p": 66, "Te 5p": 11, "Te 5s": 5, "the rest": 17}, "shares_of_the_highest_filled_state_percent": {"Te 5p": 88, "Bi 6s": 10, "the rest": 1}, "shares_of_the_lowest_empty_state_percent": {"Bi 6p": 70, "Te 5s": 6, "Te 5p": 2, "the rest": 22}}, "structure": {"cell": {"a": 4.581, "b": 16.568, "c": 11.889}, "sites": [["Cs", "4c", 0, 0.2528, 0.25], ["Bi", "4a", 0, 0, 0], ["Cd", "4c", 0, 0.544, 0.25], ["Te", "4c", 0, 0.9379, 0.25], ["Te", "8f", 0, 0.3717, 0.5445]], "relaxed_in": "r²SCAN+rVV10", "starting_structure": "a calculated one, made by putting other elements into a structure from the Materials Project or the Crystallography Open Database and relaxing it with the learned potential PET-OMat"}, "ground_state": {"method": "r²SCAN+rVV10", "program": "our DFT code", "energy_above_hull_meV_per_atom": 0, "magnetic_order": "none"}, "notes_on_the_results": {"notes": ["Part of Bi 6p lies far down, among the s bands, which pull its lower mark down to −8.9 eV, and can pull its centre too, which comes out at −3.27 eV, so neither is given as a value.", "The highest energy at which Cs 5p holds most of the states is −8.26 eV, with no empty range between that and the next filled states."]}, "run_times": {"this_property": ["Our DFT code, r²SCAN+rVV10 single point with density of states (12 atoms, 108 k-points, 845-point k-mesh for the density of states): 53 s on 16 vCPUs (Intel Xeon)."]}}